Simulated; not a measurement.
{"formula": "Ca8Sn2Ge", "space_group": "C2/m", "property": "Mössbauer parameters", "of": {"nucleus": "119Sn"}, "method": {"name": "r²SCAN", "program": "dft", "known_error": "In our tests its isomer shifts missed 27 measured ones by 0.12 mm/s on average, and its splittings were typically a quarter off, and too large for tin(II)."}, "notes": ["The parameters are for atoms at rest. Velocities are for the γ ray of 23.87 keV.", "The hyperfine field rests on the calculated magnetic order, leaves out its orbital and dipolar parts, and isn't given as a value. At Sb in Pd₂MnSb it was 15% too large (Phys. Rev. C 13, OSTI 7362589).", "The isomer shift is against CaSnO₃ or SnO₂, from the density at the nucleus by a straight line that is fitted to the measured shifts of 27 sites. How well it ranks similar crystals hasn't been tested.", "Spin–orbit coupling is left out, which can move the gradients at and beside Sn. In our tests it moved some heavy elements' by next to nothing, and Bi's in Bi₂Se₃ by over half."], "caution": "Some of these results are doubtful; see the notes after them.", "values": {"sites": {"Sn": {"isomer_shift_mm_per_s": 1.84, "quadrupole_splitting_mm_per_s": null, "contact_hyperfine_field_T": null}}}, "structure": {"cell": {"a": 20.432, "b": 5.162, "c": 7.039, "beta": 105.85}, "sites": [["Ca", "4i", 0.092, 0, 0.4361], ["Ca", "4i", 0.1532, 0, 0.9786], ["Ca", "4i", 0.2769, 0, 0.6858], ["Ca", "4i", 0.4705, 0, 0.2034], ["Sn", "4i", 0.3201, 0, 0.2731], ["Ge", "2a", 0, 0, 0]], "relaxed_in": "r²SCAN", "starting_structure": "a calculated one from the Alexandria database"}, "ground_state": {"method": "r²SCAN", "program": "dft", "energy_above_hull_meV_per_atom": 93, "magnetic_order": "ferromagnetic", "kind_of_order_is_decided_in_this_method": false}, "notes_on_the_results": {"notes": ["At Sn the quadrupole splitting comes out as 0.72 mm/s in size. That isn't given as a value, since a coarser mesh of k-points changes it by 0.18 mm/s.", "At Sn the calculation gives a contact hyperfine field of +7.3 T, counted as positive along the crystal's net spin moment.", "The remaining notes are on the crystal's structure and ground state.", "The magnetic order is undecided, since a rougher run with opposed spins, which are slight within the atomic spheres, ended near or below parallel spins and wasn't followed up. DFT often gives a metal weak moments that the real one lacks, so this one's may not be real."]}, "run_times": {"this_property": ["r²SCAN single point with electric field gradients (11 atoms, 648 k-points, spin-polarised): 13 min on 32 vCPUs (AMD EPYC).", "r²SCAN single point with electric field gradients (11 atoms, 240 k-points, spin-polarised): 2.2 min on 16 vCPUs (AMD EPYC).", "Together these used 7.6 vCPU-hours."]}}